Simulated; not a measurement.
{"title": "N₂H₄(g) → N₂H₃* + H*, at two bonded surface atoms (bare Al and bare N) on AlN(10-10)", "sort": "dissociative adsorption", "process": "epitaxy on AlN from the vapour, or its doping, pretreatment or contamination", "equation": "N₂H₄(g) → N₂H₃* + H*", "surface": "AlN(10-10): the unreconstructed m-plane. It is clean. The site is two bonded surface atoms (Al and N), which are bare. In the equation, * marks a group on the surface.", "molecules": ["hydrazine"], "series": [{"series": "dissociative adsorption, as the reaction changes (crystal: AlN; face: (10-10); cover of the other sites: none; at two bonded surface atoms (bare Al and bare N))", "what_changes": "the reaction", "here": "N₂H₄(g) → N₂H₃* + H*"}, {"series": "dissociative adsorption, as the crystal changes (reaction: N₂H₄(g) → N₂H₃* + H*; face: (10-10); cover of the other sites: none; site: two bonded surface atoms)", "what_changes": "the crystal", "here": "AlN, at two bonded surface atoms (bare Al and bare N)"}, {"series": "dissociative adsorption, as the face changes (reaction: N₂H₄(g) → N₂H₃* + H*; crystal: AlN; cover of the other sites: none)", "what_changes": "the face", "here": "(10-10), at two bonded surface atoms (bare Al and bare N)"}, {"series": "dissociative adsorption, as the site changes (reaction: N₂H₄(g) → N₂H₃* + H*; crystal: AlN; face: (10-10); cover of the other sites: none)", "what_changes": "the site", "here": "at two bonded surface atoms (bare Al and bare N)"}], "method": {"slab": "The slab has 6 atomic layers, and was built at the bulk's r²SCAN+rVV10 lattice constants. Its lowest two layers are held, as is the underside's ending of H. The top's reconstruction and cover were chosen, and weren't tested against others. For this record DFT relaxed all but the 48 held atoms of the slab's 112 (Al₄₈N₄₈H₁₆), in a periodic cell of 12.42 by 9.95 Å at 90° (1.23 nm²) that is 22.5 Å high.", "dft": "Plane-wave PAW DFT in our DFT code, with a cutoff of 510 eV (around which the plane waves fade out), a 2×2 mesh of k-points shifted from Γ by 0.5 and 0.5 of a step, Gaussian smearing of 0.02 eV and a dipole correction. Each gas is one molecule in a box, at the same cutoff. Structures were converged on r²SCAN+rVV10's own forces, to 0.03 eV/Å unless a doubt says otherwise, by our optimiser, in which a learned potential only chooses the next point. Each energy is then a single point with a search for lower electronic states, magnetic ones included. The values in HSE06-D3(BJ), rev-vdW-DF2, RPBE and ωB97M-V are such single points on r²SCAN+rVV10's structures, and not those methods' own minima or saddles. RPBE has no dispersion term, so can put a state that dispersion binds, as it does a large adsorbed molecule, far too high.", "search": "Paths were searched with the potential PET-MAD (PET-MAD-S 1.6, learned from r²SCAN without spin), with D3(BJ) added. From 2 choices of reacting atoms it relaxed 111 poses with the bonds half made, tried to climb from 16 of them to saddles, and drove the bonds from 10 other starts, and found 22 paths, repeats included. The choices were of these sorts: N₂H₃ goes to the Al atom and H to the N atom; N₂H₃ goes to the N atom and H to the Al atom. 2 of the lowest paths were then tried in DFT. The record gives one that runs downhill from the gas if there is one, and otherwise the lowest, preferring those without side reactions. Each saddle has a negative curvature in DFT, and was followed down on both sides. A lower path, or another reaction altogether, may exist. Any barrier between the gas and the path's start wasn't searched for in DFT.", "zero_point_terms": "They are harmonic, from the vibrations of 12 atoms at and around the reacting bonds, with all the others held. Each is for r²SCAN+rVV10's own states, and needn't suit a method whose value is between others.", "warnings": "The optimiser's points go through the program's interface for dynamics, which can warn of a trajectory's energy whenever the search jumps to an unrelated structure. A real change of electronic state at a given structure shows against its single point, and is then listed as a doubt."}, "known_errors": ["This sort of step missed our check against measurements. Against 3 measured activation energies of hydrides' and HCl's sticking on Si(001) and Ge(001), with zero-point terms added and the lowest of our mechanisms for each, r²SCAN+rVV10 was off by 0.33 eV on average (98% of their mean size), and too low in each. On the same structures the error was 0.26 eV (77%) in HSE06-D3(BJ), 0.21 eV (62%) in rev-vdW-DF2, 0.19 eV (57%) in RPBE. An apparent activation energy of sticking is only a rough measure of the saddle's energy from the gas.", "In 94 random steps of this kind, a second search with two to four times the tries found a path more than 0.1 eV lower, or one with no barrier, in 6, where barriers averaged 1.0 eV. Six slower ones hadn't ended, and neither search can find a mechanism that wasn't among its routes.", "On our structures, mostly of non-metals, VASP's single points repeated 133 of r²SCAN+rVV10's barriers to 0.008 eV on average (1% of their mean size), and 159 reaction energies to 0.012 eV (1%). A finer k-mesh moved such values by under 0.01 eV on average (under 1%), and by 0.17 eV at most.", "Energies are electronic ones, extrapolated to no smearing, with no zero-point, thermal or entropy terms and no spin–orbit coupling. They hold for this slab and coverage, and the slab's size wasn't varied for this case."], "reacting_bonds": {"site_and_mechanism": "N₂H₃ goes to the Al atom and H to the N atom", "bonds_to_form": ["N114–Al2", "H115–N6"], "bonds_to_break": ["N114–H115"]}, "outcome": "One saddle was found on the path.", "values": [{"quantity": "barrier", "definition": "The energy of the saddle less that of the path's start.", "eV": {"r²SCAN+rVV10": 0.48, "HSE06-D3(BJ)": 0.5, "rev-vdW-DF2": 0.5, "RPBE": 0.47, "ωB97M-V": 0.54}, "agreement": "The slab's 4 methods with dispersion span 0.06 eV, or 13% of r²SCAN+rVV10's value.", "zero_point_term_to_add_eV": {"r²SCAN+rVV10": -0.1}}, {"quantity": "saddle's energy from the gas", "definition": "The energy of the saddle less that of the reactants apart. It's negative where the saddle lies below the gas's level.", "eV": {"r²SCAN+rVV10": -2.22, "HSE06-D3(BJ)": -2.19, "rev-vdW-DF2": -2.04, "RPBE": -1.33, "ωB97M-V": -2.07}, "agreement": "The slab's 4 methods with dispersion agree on the sign, and span 0.18 eV, or 8% of r²SCAN+rVV10's value. RPBE, without dispersion, has the same sign as r²SCAN+rVV10.", "zero_point_term_to_add_eV": {"r²SCAN+rVV10": -0.02}}, {"quantity": "reverse barrier", "definition": "The energy of the saddle less that of the path's end.", "eV": {"r²SCAN+rVV10": 1.49, "HSE06-D3(BJ)": 1.54, "rev-vdW-DF2": 1.42, "RPBE": 1.45, "ωB97M-V": 1.64}, "agreement": "The slab's 4 methods with dispersion span 0.22 eV, or 15% of r²SCAN+rVV10's value.", "zero_point_term_to_add_eV": {"r²SCAN+rVV10": -0.1}}, {"quantity": "adsorption energy", "definition": "The energy of the path's start less that of the reactants apart. It's negative where the gas binds, before it reacts. Only places near the reacting sites were searched.", "eV": {"r²SCAN+rVV10": -2.71, "HSE06-D3(BJ)": -2.68, "rev-vdW-DF2": -2.55, "RPBE": -1.8, "ωB97M-V": -2.61}, "agreement": "The slab's 4 methods with dispersion agree on the sign, and span 0.16 eV, or 6% of r²SCAN+rVV10's value. RPBE, without dispersion, has the same sign as r²SCAN+rVV10.", "zero_point_term_to_add_eV": {"r²SCAN+rVV10": 0.08}}, {"quantity": "reaction energy", "definition": "The energy of the path's end less that of the reactants apart. It's negative where the step releases energy. The product is the minimum in which this path ends, and may not be the lowest.", "eV": {"r²SCAN+rVV10": -3.71, "HSE06-D3(BJ)": -3.72, "rev-vdW-DF2": -3.46, "RPBE": -2.78, "ωB97M-V": -3.71}, "agreement": "The slab's 4 methods with dispersion agree on the sign, and span 0.26 eV, or 7% of r²SCAN+rVV10's value. RPBE, without dispersion, has the same sign as r²SCAN+rVV10.", "zero_point_term_to_add_eV": {"r²SCAN+rVV10": 0.07}}], "rate_constants": {"about": "log₁₀ of rates in s⁻¹ over one saddle at one site, by harmonic transition-state theory. Each takes its method's energies, and r²SCAN+rVV10's quantum vibrations of the atoms that the zero-point terms cover, with those under 50 cm⁻¹ raised to that. The spread is that of the methods with dispersion. It isn't the whole error, since tunnelling, other paths, anharmonic motion and the other atoms' entropy are left out. None is given where a barrier is too low for the theory, or from a molecule that the method binds by under 3kT. They haven't been checked against measurements, and aren't rates of growth or etching.", "tables": [{"of": "From the path's start over the saddle. The molecule can desorb instead, so this doesn't rank gases by how readily they react.", "rates": [{"celsius": 1100, "log10_per_second": {"r²SCAN+rVV10": 11.7, "HSE06-D3(BJ)": 11.6, "rev-vdW-DF2": 11.6, "RPBE": 11.7, "ωB97M-V": 11.4}, "spread_in_decades": 0.3}, {"celsius": 1350, "log10_per_second": {"r²SCAN+rVV10": 11.9, "HSE06-D3(BJ)": 11.9, "rev-vdW-DF2": 11.9, "RPBE": 12.0, "ωB97M-V": 11.7}, "spread_in_decades": 0.2}, {"celsius": 1600, "log10_per_second": {"r²SCAN+rVV10": 12.1, "HSE06-D3(BJ)": 12.1, "rev-vdW-DF2": 12.0, "RPBE": 12.1, "ωB97M-V": 11.9}, "spread_in_decades": 0.2}]}, {"of": "Backwards from the path's end over the saddle.", "rates": [{"celsius": 1100, "log10_per_second": {"r²SCAN+rVV10": 7.8, "HSE06-D3(BJ)": 7.6, "rev-vdW-DF2": 8.0, "RPBE": 7.9, "ωB97M-V": 7.2}, "spread_in_decades": 0.8}, {"celsius": 1350, "log10_per_second": {"r²SCAN+rVV10": 8.6, "HSE06-D3(BJ)": 8.4, "rev-vdW-DF2": 8.8, "RPBE": 8.7, "ωB97M-V": 8.1}, "spread_in_decades": 0.7}, {"celsius": 1600, "log10_per_second": {"r²SCAN+rVV10": 9.2, "HSE06-D3(BJ)": 9.1, "rev-vdW-DF2": 9.4, "RPBE": 9.3, "ωB97M-V": 8.8}, "spread_in_decades": 0.6}]}]}, "states": {"about": "All of these are r²SCAN+rVV10's, unless a key names another method. An atom's number is its place in the cell, and a bonded neighbour is any atom within about 1.3 times the sum of the covalent radii, which at a saddle can be a mere contact. Energies count from the surface before the step, with any arriving gas far away. An imaginary wavenumber is from DFT's curvature along a direction that the optimiser's model gave, so its size is a lower limit. Stiff vibrations are the harmonic ones above 1300 cm⁻¹, of the atoms around the reacting bonds alone. A slab's gap and edges are those of the whole thin slab at its k-points, surface states and underside included, so they aren't the material's own. Those points omit Γ, so they can overstate even the slab's gap, and serve only to compare states. Where a molecule has no bound empty level, its LUMO is a state of its box. The dipole is the whole cell's, and is positive where its positive end is on top.", "in_order": [{"state": "the surface before the step", "is": "a minimum", "bonded_neighbours_Å": {"Al2": "N6 1.76, N22 1.84, N23 1.84", "N6": "Al2 1.76, Al26 1.83, Al27 1.83"}, "bader_charges_e": {"Al2": 2.43, "N6": -2.42}, "gap_eV": {"r²SCAN+rVV10": 3.45, "HSE06-D3(BJ)": 4.18}, "band_edges_from_the_vacuum_eV": {"r²SCAN+rVV10": {"highest_filled": -5.82, "lowest_empty": -2.37}, "HSE06-D3(BJ)": {"highest_filled": -6.3, "lowest_empty": -2.12}}, "dipole_e_Å": 0.98}, {"state": "the arriving gas", "is": "a molecule of N₂H₄", "lengths_Å": {"N114–H115": 1.01}, "stiff_vibrations_per_cm": [1306, 1338, 1673, 1688, 3439, 3452, 3548, 3554], "bonded_neighbours_Å": {"N114": "H115 1.01, H116 1.02, N113 1.43", "H115": "N114 1.01"}, "bader_charges_e": {"N114": -0.69, "H115": 0.35}, "homo_lumo_gap_eV": {"r²SCAN+rVV10": 5.76, "HSE06-D3(BJ)": 6.3}}, {"state": "the path's start", "is": "a minimum", "energy_eV": -2.71, "lengths_Å": {"N114–Al2": 2.09, "H115–N6": 3.59, "N114–H115": 1.01}, "stiff_vibrations_per_cm": [1321, 1434, 1627, 1643, 2641, 2820, 3499, 3520], "bonded_neighbours_Å": {"Al2": "N6 1.79, N22 1.87, N23 1.89, N114 2.09", "N6": "Al2 1.79, Al27 1.82, Al26 1.82", "N114": "H115 1.01, H116 1.06, N113 1.49, Al2 2.09", "H115": "N114 1.01"}, "bader_charges_e": {"Al2": 2.49, "N6": -2.44, "N114": -0.93, "H115": 0.4, "sum over the atoms from the gas": -0.12}, "gap_eV": {"r²SCAN+rVV10": 3.06, "HSE06-D3(BJ)": 3.78}, "dipole_e_Å": 1.69, "other_bonds_since_the_reactants": "Al1–N113 formed"}, {"state": "the saddle", "is": "a saddle", "energy_eV": -2.22, "lengths_Å": {"N114–Al2": 2.0, "H115–N6": 1.48, "N114–H115": 1.24}, "angles_deg": {"H115–N114–Al2": 69, "N114–H115–N6": 138}, "imaginary_wavenumber_per_cm": 1255, "stiff_vibrations_per_cm": [1350, 1528, 1624, 1727, 3328, 3489, 3500], "bonded_neighbours_Å": {"Al2": "N22 1.84, N6 1.85, N23 1.85, N114 2.00, H115 1.94", "N6": "Al27 1.85, Al2 1.85, Al26 1.85", "N114": "H116 1.01, H115 1.24, N113 1.46, Al2 2.00", "H115": "N114 1.24, Al2 1.94"}, "bader_charges_e": {"Al2": 2.5, "N6": -2.32, "N114": -0.97, "H115": 0.49, "sum over the atoms from the gas": -0.18}, "gap_eV": {"r²SCAN+rVV10": 3.19, "HSE06-D3(BJ)": 3.91}, "dipole_e_Å": 1.64, "other_bonds_since_the_reactants": "Al1–N113 formed"}, {"state": "the path's end", "is": "a minimum", "energy_eV": -3.71, "lengths_Å": {"N114–Al2": 1.88, "H115–N6": 1.02, "N114–H115": 2.72}, "stiff_vibrations_per_cm": [1435, 1636, 3244, 3435, 3465, 3518], "bonded_neighbours_Å": {"Al2": "N22 1.86, N114 1.88, N23 1.90, N6 1.92", "N6": "H115 1.02, Al27 1.88, Al26 1.90, Al2 1.92", "N114": "H116 1.01, N113 1.47, Al2 1.88", "H115": "N6 1.02"}, "bader_charges_e": {"Al2": 2.51, "N6": -2.04, "N114": -1.06, "H115": 0.35, "sum over the atoms from the gas": -0.5}, "gap_eV": {"r²SCAN+rVV10": 3.16, "HSE06-D3(BJ)": 3.91}, "dipole_e_Å": 1.33, "other_bonds_since_the_reactants": "Al1–N113 formed"}]}, "structures": {"about": "Positions in Å of the reacting groups and the atoms that hold them, with the vacuum along +z. The slab is periodic in its plane, so two bonded atoms may be printed a cell apart. The minima and saddles are r²SCAN+rVV10's.", "the path's start": "Al1 1.62 2.57 13.67; Al2 4.58 2.56 13.67; N6 4.64 4.35 13.74; N22 3.10 1.85 12.78; N23 6.17 1.86 12.93; Al26 3.10 4.92 12.95; Al27 6.18 4.91 12.97; N113 2.35 1.59 15.35; N114 3.83 1.60 15.37; H115 4.14 1.88 16.29; H116 4.16 0.62 15.15; H117 2.04 0.60 15.07; H118 2.01 1.80 16.28", "the saddle": "Al1 1.62 2.57 13.67; Al2 4.61 2.47 13.61; N6 4.62 4.32 13.77; N22 3.09 1.85 12.78; N23 6.21 1.86 12.89; Al26 3.09 4.93 12.92; Al27 6.18 4.91 12.98; N113 2.45 2.07 15.49; N114 3.81 2.58 15.44; H115 4.02 3.71 14.98; H116 4.28 2.41 16.32; H117 2.47 1.04 15.56; H118 1.97 2.46 16.29", "the path's end": "Al1 1.63 2.55 13.72; Al2 4.55 2.41 13.79; N6 4.65 4.33 13.72; N22 3.09 1.87 12.78; N23 6.17 1.88 12.94; Al26 3.05 4.92 12.89; Al27 6.24 4.92 12.91; N113 2.38 1.81 15.44; N114 3.82 2.10 15.50; H115 4.60 4.59 14.70; H116 4.23 1.42 16.13; H117 2.20 0.80 15.38; H118 1.95 2.17 16.29"}, "run_times": ["relaxations with the learned potential PET-MAD and D3(BJ) (112 atoms): 51 s on 8 vCPUs (AMD EPYC).", "search for the step's paths with the learned potential PET-MAD and D3(BJ) (118 atoms): 2,683 s on 16 vCPUs (AMD EPYC).", "r²SCAN+rVV10 relaxation in our DFT code, with the learned potential PET-MAD choosing the steps, 2 runs (112 to 118 atoms): 36 to 39 s each on 16 vCPUs (AMD EPYC).", "r²SCAN+rVV10 single point in our DFT code, with a search for lower electronic states, 5 runs (112 to 118 atoms): 52 to 60 s each on 16 vCPUs (AMD EPYC).", "r²SCAN+rVV10 relaxation of a molecule in our DFT code, with the learned potential PET-MAD choosing the steps (6 atoms): 17 s on 8 vCPUs (AMD EPYC).", "r²SCAN+rVV10 single point of a molecule in our DFT code, with a search for lower electronic states (6 atoms): 16 s on 8 vCPUs (AMD EPYC).", "r²SCAN+rVV10 search for saddles and their ends in our DFT code, with the learned potential PET-MAD choosing the steps (118 atoms): 329 s on 16 vCPUs (AMD EPYC).", "rev-vdW-DF2 single point of a molecule in our DFT code, with a search for lower electronic states (6 atoms): 9 s on 8 vCPUs (AMD EPYC).", "RPBE single point of a molecule in our DFT code, with a search for lower electronic states (6 atoms): 6 s on 8 vCPUs (AMD EPYC).", "HSE06-D3(BJ) single point of a molecule in our DFT code, with a search for lower electronic states (6 atoms): 14 s on 8 vCPUs (AMD EPYC).", "ωB97M-V single point of a molecule in our DFT code, with a search for lower electronic states (6 atoms): 33 s on 8 vCPUs (AMD EPYC).", "rev-vdW-DF2 single point in our DFT code, with a search for lower electronic states (112 atoms): 50 s on 16 vCPUs (AMD EPYC).", "RPBE single point in our DFT code, with a search for lower electronic states (112 atoms): 41 s on 16 vCPUs (AMD EPYC).", "HSE06-D3(BJ) single point in our DFT code, with a search for lower electronic states (112 atoms): 19 s on one H200.", "ωB97M-V single point in our DFT code, with a search for lower electronic states (112 atoms): 42 s on one H200.", "rev-vdW-DF2 single points on 3 structures in our DFT code, with a search for lower electronic states (118 atoms): 121 s on 16 vCPUs (AMD EPYC).", "RPBE single points on 3 structures in our DFT code, with a search for lower electronic states (118 atoms): 131 s on 16 vCPUs (AMD EPYC).", "HSE06-D3(BJ) single points on 3 structures in our DFT code, with a search for lower electronic states (118 atoms): 59 s on one H200.", "ωB97M-V single points on 3 structures in our DFT code, with a search for lower electronic states (118 atoms): 102 s on one H200.", "r²SCAN+rVV10 force constants by finite differences in our DFT code, 4 runs (112 to 118 atoms): 258 to 534 s each on 16 vCPUs (AMD EPYC).", "r²SCAN+rVV10 force constants by finite differences in our DFT code (6 atoms): 58 s on 8 vCPUs (AMD EPYC)."]}